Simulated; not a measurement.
{"property": "adsorption energy", "adsorbate": "O2", "adsorbate_name": "oxygen", "adsorbate_formula": "O2", "surface": "α-quartz SiO₂(0001) with 9.7 geminal silanols per nm²", "series": ["Adsorption of light diatomic gases on α-quartz SiO₂(0001) with 9.7 geminal silanols per nm², changing the molecule", "Adsorption of oxidants on α-quartz SiO₂(0001) with 9.7 geminal silanols per nm², changing the oxidant", "Adsorption of O2 on hydroxylated SiO₂, changing its form and face", "Adsorption of O2 on α-quartz SiO₂(0001), changing how the surface is ended"], "definition": "The energy of the slab with one adsorbate, less those of the relaxed clean slab and the free adsorbate, so that a negative one means binding. It has no zero-point, thermal or spin–orbit term.", "method": "Plane-wave PAW DFT in our DFT code, with a dipole correction and Gaussian smearing of 0.01 eV, extrapolated to none. r²SCAN+rVV10 relaxed the slabs at a cutoff of 570 eV with the Γ point. rev-vdW-DF2, RPBE-D3, HSE06-D3 and ωB97M-V are self-consistent single points on those structures, at 510 eV (570 for ωB97M-V). D3 is the dftd3 library's, with zero damping for RPBE and Becke–Johnson damping for HSE06. VASP 6.6.1 repeated the main single points at 600 eV, from two starts of the spins and with a free moment. The free adsorbate is in a box, at Γ. Our DFT code's cutoffs are the middle of a smooth edge, and its single points have its search for lower electronic states. Its runs with the adsorbate are spin-polarised, with a free moment.", "slab": "The slab was cut from the bulk crystal, with five planes of Si. Its lowest layers are held at the bulk's places, and their cut bonds are capped with OH. Its top was annealed with the learned potential PET-MAD-S 1.6, and r²SCAN+rVV10 then chose among several forms. Its cell has 35 Si, 84 O and 28 H, and one adsorbate on one side, which is 0.70 per nm².", "search": "The learned potential PET-MAD with D3 proposed poses from 80 starts and 24 further moves. DFT took a few steps in 21 trials, starting with 0 or 2 unpaired electrons, and went on to relax 6. The search was for the whole molecule, and didn't look for its reactions, whose products may lie much lower. Starts were put in contact, so a barrier may lie between the gas and a structure here.", "known_errors": "Against 14 measured energies of small molecules on hydroxylated silica, r²SCAN+rVV10 failed our check. It missed them by 0.51 eV on average (95% of their mean), mostly binding too strongly, and changes between like cases by 0.30 eV (326%). The other methods' errors in the energies were 83% in rev-vdW-DF2, 78% in RPBE-D3, 101% in HSE06-D3 and 93% in ωB97M-V. All but one of those cases set a powder against the best site of a small patch of glass, which has deep hollows and strained Si. They leave out additions across a Si–O bond, by a rule made after the first results. On quartz, the one crystal, r²SCAN+rVV10's error was 5%. None of those adsorbates was a radical or a reactive fragment. In 76 adsorptions of molecules on silicon and, less often, its oxide and nitride, mostly weak ones, the mean differences from our values corrected to CCSD(T) were 8% (0.05 eV) for r²SCAN+rVV10, 10% for rev-vdW-DF2, 12% for ωB97M-V, 15% for RPBE-D3 and 17% for HSE06-D3. In 70 random cases, two searches that were at least as thorough as this one differed by over 0.05 eV in five (by up to 1.2 eV, or about 50%), and in a sixth only one of them found a minimum with the molecule whole. So a lower structure is missed in a few per cent or more. In 25 cases, 1.3 to 2 times the area moved the energy by 0.02 eV on average (1%), and 0.19 at most. In 27 cases on nine crystalline faces, a slab half as thick again moved it by 0.01 eV on average (1%) and 0.08 at most, but on rutile TiO₂(110) the thickness moved it by up to 0.3 eV (12%).", "adsorption_energy_eV": {"r²SCAN+rVV10": -0.16, "rev-vdW-DF2": -0.1, "RPBE-D3": -0.09, "HSE06-D3": -0.09, "ωB97M-V": -0.13, "r²SCAN+rVV10 in VASP": -0.16}, "agreement": "The 5 functionals agree on the sign. They span 0.07 eV, or 44% of r²SCAN+rVV10's value.", "in_r²SCAN+rVV10": {"geometry": {"about": "A bond here is a distance within 0.4 Å of the sum of two covalent radii, or 0.3 Å with H.", "binding": "No atom of it is within bonding distance of the surface, and it has no ordinary hydrogen bond.", "pair_that_comes_nearest_to_a_bond_ang": {"adsorbate O to surface Si": 3.39}, "height_of_its_lowest_O_over_the_outermost_O_ang": 1.66, "its_most_changed_bonds_free_and_adsorbed_ang": {"O–O": [[1.205, 1.205]]}, "largest_move_in_the_slab_but_for_H_ang": {"O": 0.01}, "shortest_distance_to_its_periodic_images_ang": 11.93}, "parts_of_the_energy_eV": {"straining_the_slab": 0.0, "straining_the_adsorbate": 0.0, "joining_the_two_in_those_shapes": -0.16}, "rVV10's_term_within_the_whole_eV": -0.09, "bader_charges_e": {"net_on_the_adsorbate's_atoms": -0.01}, "dipole_of_the_free_adsorbate_debye": 0.0, "shift_of_the_vacuum_level_on_adsorption_eV": -0.03, "moments_muB": {"free_adsorbate": 2.0, "clean_slab": 0.0, "slab_with_the_adsorbate": 2.0, "of_which_on_the_adsorbate_by_hirshfeld": 1.98}, "vibrations": {"about": "Harmonic and unscaled. The slab is fixed. Modes against the surface are rough, and those under 100 cm⁻¹ aren't listed.", "free_per_cm": [1627], "adsorbed_per_cm": [1624], "change_of_zero_point_energy_on_adsorption_eV": 0.01}, "other_relaxed_structures": [{"binding": "It has become HO3 (with OH from the slab, bonded to the surface's Si). Within the slab 1 Si–O bond opened.", "moment_muB": 0.0, "energy_from_the_same_zero_eV": 1.78}], "structure": {"about": "In Å, from the slab's nearest atom, with z along the outward normal.", "cell_ang": [[12.878, 0.0, 0.0], [-6.439, 11.153, 0.0], [0.0, 0.0, 26.0]], "adsorbate": ["O -2.20 0.24 1.63", "O -2.78 1.02 2.34"], "nearest_atoms_of_the_slab": ["H 0.00 0.00 0.00", "H -1.29 -1.96 0.10", "H -2.21 2.81 0.09", "H -4.60 1.59 -0.01", "O -2.77 -0.17 -1.40", "O -0.33 -1.77 0.10", "O -4.94 -0.18 0.10", "O -4.19 2.45 -0.20", "O 0.41 0.86 -0.20", "O -1.26 3.01 0.10", "O -3.28 -2.33 -0.20", "Si -4.01 -1.08 -0.91", "Si -0.33 2.11 -0.91"]}}, "orbital_levels_from_the_vacuum_eV": {"about": "A thin slab's edges differ from a thick crystal's, and may be those of either face. An empty level within 1.2 eV of the vacuum is left out.", "r²SCAN+rVV10": {"clean_slab_over_the_whole_zone": {"highest_filled": -8.37, "lowest_empty": -1.91}, "free_adsorbate": {"highest_filled": -7.38, "lowest_empty": -3.94}, "with_the_adsorbate_on_the_mesh": {"highest_filled": -7.61, "lowest_empty": -4.23, "shares_of_those_on_the_adsorbate": [0.98, 0.98]}}, "HSE06": {"clean_slab_over_the_whole_zone": {"highest_filled": -9.29, "lowest_empty": -1.64}, "free_adsorbate": {"highest_filled": -8.58, "lowest_empty": -3.29}, "with_the_adsorbate_on_the_mesh": {"highest_filled": -8.75, "lowest_empty": -3.51, "shares_of_those_on_the_adsorbate": [0.97, 0.97]}}}, "runs_below": "They are those on the slab with its adsorbate, and any that ran out of memory. The references' had like inputs, and are left out with their warnings. The first steps were stopped after six on purpose, which our DFT code can call a failure.", "run_times": ["search for poses with the learned potential PET-MAD-S 1.6.0 and D3 (149 atoms): 1,406 s on 16 vCPUs (AMD EPYC).", "r²SCAN+rVV10 first steps from several poses in our DFT code, 5 runs (149 atoms): 416 to 482 s each on 8 vCPUs (AMD EPYC).", "r²SCAN+rVV10 relaxation in our DFT code, 6 runs (149 atoms): 62 to 281 s each on 8 vCPUs (AMD EPYC, Intel Xeon).", "r²SCAN+rVV10 forces at displaced structures, for vibrations, in our DFT code (149 atoms): 716 s on 8 vCPUs (AMD EPYC).", "r²SCAN+rVV10 single point in our DFT code, 3 runs (149 atoms): 113 to 484 s each on 8 vCPUs (AMD EPYC).", "rev-vdW-DF2 and RPBE single points in our DFT code (149 atoms): 1,050 s on 8 vCPUs (AMD EPYC).", "HSE06 single point in our DFT code (149 atoms): 33 s on one H200.", "ωB97M-V single point in our DFT code (149 atoms): 66 s on one H100."]}